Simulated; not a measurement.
{"formula": "Cr4Mn", "space_group": "I4/m", "property": "plasma frequency and Fermi velocity", "method": {"name": "r²SCAN", "program": "The DFT code and BoltzTraP2 26.3.1", "known_error": "In our tests on 28 metals, its plasma frequencies missed the measured ones by 13% in the median and were mostly too high, most of all in the magnets Fe and FeSn, at 1.7 and 2.6 times the measured."}, "notes": ["BoltzTraP2 interpolated the bands from 561 irreducible k-points. The sums over the Fermi surface are at 300 K, without spin–orbit coupling. The plasma frequency is Drude's, unscreened. All electrons are taken to have one mean free path λ, which isn't calculated. Correlations that make electrons heavier are left out.", "These are the figures of the magnetic order that is given, and can change much with that order.", "The remaining notes are on the crystal's structure and ground state.", "r²SCAN puts the magnetic metals Cr, Fe and Co too low in energy beside many of their compounds, so one that has been made can seem unstable, most of all where that element is among its competing phases.", "r²SCAN can give a metal moments that are too large, or that the real one lacks, and can choose the wrong order.", "r²SCAN's large moments on Cr made several metals' volumes over 5% too large in our tests."], "structure": {"cell": {"a": 6.713, "c": 2.981}, "sites": [["Cr", "8h", 0.1987, 0.4001, 0], ["Mn", "2a", 0, 0, 0]], "relaxed_in": "r²SCAN", "starting_structure": "a calculated one from the Alexandria database"}, "values": {"plasma_frequency_eV": 2.45, "rms_fermi_velocity_1e5_m_per_s": 2.27, "resistivity_times_mean_free_path_1e-16_ohm_m2": 20.6, "lowest_plasma_frequency_eV": 2.42, "highest_plasma_frequency_eV": 2.51, "resistivity_times_mean_free_path_along_best_axis_1e-16_ohm_m2": 20.3, "resistivity_times_mean_free_path_along_worst_axis_1e-16_ohm_m2": 21.3}, "ground_state": {"method": "r²SCAN", "program": "dft", "energy_above_hull_meV_per_atom": 35, "magnetic_order": "antiferromagnetic"}, "notes_on_the_results": {"notes": ["The plasma frequency is 2.42 eV in the ab plane and 2.51 along c, with a root mean square of 2.45. On their own k-mesh, these sums have 0.60 states per eV and atom at the Fermi level.", "The resistivity times λ is 20.3 × 10⁻¹⁶ Ω m² in the ab plane and 21.3 along c, with a harmonic mean of 20.6."]}, "run_times": {"this_property": ["r²SCAN single point with band energies, 5 runs (10 atoms, 640 k-points, spin-polarised): from 9 s (bands at 84 k-points) to 30 s (bands at 561 k-points) on 16 vCPUs (AMD EPYC), summing to 1.8 min.", "BoltzTraP2, band interpolation and Boltzmann transport, 3 runs (10 atoms, 14 bands): from 3 s (84 irreducible k-points) to 6 s (561 irreducible k-points) on 4 vCPUs (AMD EPYC), summing to 13 s.", "Together these used 30 vCPU-minutes."]}}